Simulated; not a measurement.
{"fragment": "CH", "formula": "CH", "face": "Rh(211)", "about": "Part of a network of reactions for the thermal atomic layer deposition of Rh on itself. The slab was cut from the crystal at rev-vdW-DF2's lattice (a = 3.811 Å), and is 8.4 Å thick, with its lowest 50% of atoms held. It has (111) terraces three atoms wide, between (100) steps. In rev-vdW-DF2's tests of this slab with Cl, CO and an adatom, a finer k-mesh than the energies' moved an energy of adsorption by up to 0.02 eV (1.3%), a wider cell (where the site was the same) by 0.006 eV (0.4%), and more held layers by 0.03 eV (1.7%), where the percentages are of those energies' mean size. The clean slab has no moment in rev-vdW-DF2, but r²SCAN+rVV10 has a magnetic state that is 2 meV an atom lower, which isn't used.", "method": "Plane-wave PAW DFT. rev-vdW-DF2 made the structures and vibrations, from starts that learned potentials proposed, and r²SCAN+rVV10, optB88-vdW and RPBE are single points on those structures. optB88-vdW is close kin to rev-vdW-DF2, so their agreement shows little, and RPBE has no dispersion, so it binds large fragments too weakly. A star marks what is adsorbed. Each fragment is alone in its cell on a clean face, where a film that grows is crowded and rough. Energies are electronic, with no zero-point energy unless they say so. The slab is Rh72, with its lowest 36 atoms held, in a cell of 1.07 nm² by 22.5 Å, with a dipole correction. Its k-mesh is 2×2 shifted for structures and 3×3 for energies, which are extrapolated from a Gaussian smearing of 0.2 eV. Each energy had a search for lower electronic states. rev-vdW-DF2's also tested for a magnet, and the other methods have spin only where it found one. Free molecules and solids were relaxed in rev-vdW-DF2 too, in cells and meshes of their own, and each method has one cutoff for them and the slab. Atoms count as bonded within 1.22 times the sum of their covalent radii plus 0.1 Å, and hollows of different stacking aren't told apart. Wavenumbers are with the slab held still, so by the reduced mass the stretch of a bond to one of its atoms is too low, by up to about half where that atom is much the lighter.", "search": "The learned potential PET-MAD relaxed 32 starts, which were made by docking it at random sites. It then tried 16 changes to the lowest. Another learned potential relaxed 48 more starts. DFT relaxed 4 of the proposed structures.", "known_errors": ["Against 9 binding energies of H, O and small molecules on Ru, Rh and Ir, derived from measurements, the mean absolute error was 0.33 eV (29% of the mean size) in rev-vdW-DF2, 0.49 (43%) in r²SCAN+rVV10, 0.33 (29%) in optB88-vdW and 0.29 (25%) in RPBE. In rev-vdW-DF2, all of them were too strong. RPBE's error is mostly that of NH₃ and two alkanes, which it binds too weakly or not at all. In rev-vdW-DF2, 7 differences between them of over 0.2 eV (0.61 on average) were 25% off, and 100% had the right sign. So rev-vdW-DF2 missed our pass mark (0.2 eV and 25%, with differences under 50% off and 85% right in sign). Trends between faces are barely tested. No measured case had a halogen, a precursor or a large ligand, or was on Mo or a compound.", "A random 75 early fragments were searched again, about three times as hard and from another seed. In rev-vdW-DF2 that found a state over 0.1 eV lower (3% of a mean formation energy) in 6 of them, by at most 0.8 eV. The larger ones among them had had about 50 to 65 starts on PET-MAD, where later ones have 112."], "formation_energy_eV": {"reaction": "CH4(g) → CH* + 1.5 H2(g)", "rev-vdW-DF2": 0.53, "r²SCAN+rVV10": 0.5, "optB88-vdW": 0.65, "RPBE": 1.03, "range": "0.53 eV, 78% of their mean size (0.15 eV without RPBE)", "signs": "agree"}, "in_rev-vdW-DF2": {"bonded": "C to 4 Rh", "bonds_to_the_slab_Å": {"C1–Rh(s)": [2.09, 2.09, 2.1, 2.1]}, "own_bonds_Å": {"C1–H2": 1.11}, "bader_charge_e": -0.39, "bader_charges_e": {"C1": -0.45, "H2": 0.07}, "work_function_eV": {"clean": 5.15, "with_it": 5.06}, "d_band_centre_of_the_bonded_atoms_when_clean_eV": -1.73, "largest_move_of_a_slab_atom_Å": 0.07, "wavenumbers_cm-1": "367 374 452 727 752 2894", "poses_and_their_eV_above_it_on_the_structures_mesh": [["C to 4 Rh", 0.0], ["C to 3 Rh", 0.07], ["C to 3 Rh", 0.15], ["C to 3 Rh", 0.22]], "structure_Å": "C1 0.00 0.00 0.17; H2 0.34 0.41 1.14; Rh(s) -0.62 1.35 -1.31; Rh(s) 1.44 -0.34 -1.31; Rh(s) 0.03 -2.09 0.02; Rh(s) -2.05 -0.39 0.02"}, "run_times": ["a search for a fragment's poses with the learned potential PET-MAD (74 atoms): 118 s on 16 vCPUs (Intel Xeon).", "relaxations with a learned potential, and not DFT (74 atoms): 6 s on one shared H100.", "rev-vdW-DF2 relaxation of a slab, 5 runs (72 to 74 atoms): 34 to 79 s each on 16 vCPUs (AMD EPYC, Intel Xeon).", "rev-vdW-DF2 single point on a slab, with a search for lower electronic states, 4 runs (72 to 74 atoms): 15 to 328 s each on 16 vCPUs (AMD EPYC).", "r²SCAN+rVV10 single point on a slab, with a search for lower electronic states, 2 runs (72 to 74 atoms): 139 to 165 s each on 16 vCPUs (AMD EPYC).", "optB88-vdW single point on a slab, with a search for lower electronic states, 2 runs (72 to 74 atoms): 33 to 54 s each on 16 vCPUs (AMD EPYC).", "RPBE single point on a slab, with a search for lower electronic states, 2 runs (72 to 74 atoms): 38 to 80 s each on 16 vCPUs (AMD EPYC, Intel Xeon).", "rev-vdW-DF2 force constants of an adsorbate by finite differences in the DFT code (74 atoms): 289 s on 16 vCPUs (Intel Xeon)."]}